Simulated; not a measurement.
{"material": "amorphous Be₀.₈Ti₀.₂O₁.₂ on 4H-SiC", "family": "amorphous insulators on GaN and silicon carbide", "design": {"channel": "4H-SiC", "host": "Be", "guest": "Ti", "share": 0.2, "nitrogen": 0}, "what": "one periodic stack of amorphous Be₀.₈Ti₀.₂O₁.₂ and 4H-SiC(0001), with two interfaces", "formula": "Be44Ti11C120H24O78Si120", "method": "Quenched from the melt with the learned potential PET-MAD, and partly relaxed in r²SCAN with the channel's inner planes held. The barriers use this stack's line-up, HSE06 edges for the channel, and dielectric-dependent PBE0 edges for the vibrating glass. The channel is two mirrored halves, whose backs are capped with hydrogen and face each other across a gap.", "check_against_measurements": {"summary": "Barriers for holes were compared with 18 photoemission values from three groups, mostly of simple oxides on GaN. A change of insulator within one group's values was 0.63 eV off, against 1.03 eV for predicting no change, but among the metal oxides alone it was hardly better than predicting no change. Barriers for electrons failed the same check (1.6 eV off, no better than no change), and oxynitrides, the interface's own dipole and the other properties are unchecked.", "properties": {"barrier for holes": {"bar": "missed, with an error in a change of 0.63 eV, where 0.5 was allowed and predicting no change gives 1.03", "least_change_taken_as_resolved": "0.65 eV"}}, "failed": {"barrier for electrons": "an error in a change of 1.63 eV, against a bar of 0.50 and 1.60 for predicting no change"}}, "known_limit": "Against 12 measured cases on GaN and SiC, ten of this method's conduction edges were within about 0.8 eV, as often high as low. MgO's was about 3 eV too low, and that of an oxide of Al and Ti 1.5 eV too high. So a change in the barrier for electrons between insulators was no better than predicting none.", "caveats": ["By our own rule, a cell is partly crystallised if its cations' strongest Bragg peak is over half a perfect crystal's. Glassy ones have 0.15 to 0.4 of it, and some lie between.", "The hybrid's gaps of these glasses can miss those of real films by about 2 eV either way. Silica's is 9.9 eV against a measured 8.9 (Afanas'ev and Stesmans, 2000), and MgO's barriers on GaN are 2.3 eV for holes and 0.1 for electrons, against a measured 1.2 and 2.8 (Supardan and colleagues, 2019)."], "quench_ps": 14.4, "partly_crystallised": false, "strongest_bragg_peak_of_the_cations": 0.139, "barriers_ev": {"electrons": 0.939, "holes": 2.046}, "r2scan_gap_at_one_k_point_ev": 1.884, "largest_force_left_ev_angstrom": 0.067, "structure_from_learned_potential": {"lattice_angstrom": [[9.228, 5.328, 0.0], [-9.228, 5.328, 0.0], [0.0, 0.0, 43.845]], "sites_fractional": [["Si", 0.9999, 0.5005, 0.6262], ["Si", 0.1633, 0.8395, 0.6274], ["Si", 0.9985, 0.0045, 0.624], ["Si", 0.166, 0.337, 0.6229], ["Si", 0.3357, 0.6755, 0.6255], ["Si", 0.3319, 0.1696, 0.6243], ["Si", 0.4942, 0.5025, 0.6247], ["Si", 0.6714, 0.8393, 0.6241], ["Si", 0.5001, 0.0061, 0.6271], ["Si", 0.665, 0.338, 0.6266], ["Si", 0.8278, 0.6672, 0.6239], ["Si", 0.8332, 0.1741, 0.6256], ["C", 0.1653, 0.6719, 0.6129], ["C", 0.3315, 0.0017, 0.6114], ["C", 0.1657, 0.1691, 0.6099], ["C", 0.3317, 0.5057, 0.6104], ["C", 0.503, 0.8399, 0.6115], ["C", 0.498, 0.337, 0.6112], ["C", 0.6619, 0.6674, 0.6099], ["C", 0.8347, 0.0075, 0.6105], ["C", 0.6658, 0.1713, 0.6116], ["C", 0.8341, 0.5023, 0.6115], ["C", 0.9971, 0.8356, 0.611], ["C", 0.9998, 0.3371, 0.61], ["Si", 0.1662, 0.6679, 0.5685], ["Si", 0.3329, 0.9998, 0.5681], ["Si", 0.1663, 0.1667, 0.5671], ["Si", 0.3334, 0.5015, 0.5674], ["Si", 0.5006, 0.8347, 0.5681], ["Si", 0.4999, 0.3339, 0.5678], ["Si", 0.6654, 0.6664, 0.5673], ["Si", 0.8336, 0.0016, 0.5675], ["Si", 0.6664, 0.1674, 0.5683], ["Si", 0.8336, 0.4999, 0.5681], ["Si", 0.9998, 0.8336, 0.5678], ["Si", 0.9995, 0.334, 0.5674], ["C", 0.1667, 0.5, 0.5534], ["C", 0.3333, 0.8333, 0.5534], ["C", 0.1667, 1.0, 0.5534], ["C", 0.3333, 0.3333, 0.5534], ["C", 0.5, 0.6667, 0.5534], ["C", 0.5, 0.1667, 0.5534], ["C", 0.6667, 0.5, 0.5534], ["C", 0.8333, 0.8333, 0.5534], ["C", 0.6667, 1.0, 0.5534], ["C", 0.8333, 0.3333, 0.5534], ["C", 0.0, 0.6667, 0.5534], ["C", 0.0, 0.1667, 0.5534], ["Si", 0.1667, 0.5, 0.5102], ["Si", 0.3333, 0.8333, 0.5102], ["Si", 0.1667, 1.0, 0.5102], ["Si", 0.3333, 0.3333, 0.5102], ["Si", 0.5, 0.6667, 0.5102], ["Si", 0.5, 0.1667, 0.5102], ["Si", 0.6667, 0.5, 0.5102], ["Si", 0.8333, 0.8333, 0.5102], ["Si", 0.6667, 1.0, 0.5102], ["Si", 0.8333, 0.3333, 0.5102], ["Si", 0.0, 0.6667, 0.5102], ["Si", 0.0, 0.1667, 0.5102], ["C", 0.1667, 0.6667, 0.4958], ["C", 0.3333, 0.0, 0.4958], ["C", 0.1667, 0.1667, 0.4958], ["C", 0.3333, 0.5, 0.4958], ["C", 0.5, 0.8333, 0.4958], ["C", 0.5, 0.3333, 0.4958], ["C", 0.6667, 0.6667, 0.4958], ["C", 0.8333, 0.0, 0.4958], ["C", 0.6667, 0.1667, 0.4958], ["C", 0.8333, 0.5, 0.4958], ["C", 0.0, 0.8333, 0.4958], ["C", 0.0, 0.3333, 0.4958], ["Si", 0.1667, 0.6667, 0.4527], ["Si", 0.3333, 0.0, 0.4527], ["Si", 0.1667, 0.1667, 0.4527], ["Si", 0.3333, 0.5, 0.4527], ["Si", 0.5, 0.8333, 0.4527], ["Si", 0.5, 0.3333, 0.4527], ["Si", 0.6667, 0.6667, 0.4527], ["Si", 0.8333, 0.0, 0.4527], ["Si", 0.6667, 0.1667, 0.4527], ["Si", 0.8333, 0.5, 0.4527], ["Si", 0.0, 0.8333, 0.4527], ["Si", 0.0, 0.3333, 0.4527], ["C", 1.0, 0.5, 0.4385], ["C", 0.1667, 0.8333, 0.4385], ["C", 0.0, 0.0, 0.4385], ["C", 0.1667, 0.3333, 0.4385], ["C", 0.3333, 0.6667, 0.4385], ["C", 0.3333, 0.1667, 0.4385], ["C", 0.5, 0.5, 0.4385], ["C", 0.6667, 0.8333, 0.4385], ["C", 0.5, 1.0, 0.4385], ["C", 0.6667, 0.3333, 0.4385], ["C", 0.8333, 0.6667, 0.4385], ["C", 0.8333, 0.1667, 0.4385], ["Si", 1.0, 0.5, 0.3953], ["Si", 0.1667, 0.8333, 0.3953], ["Si", 0.0, 0.0, 0.3953], ["Si", 0.1667, 0.3333, 0.3953], ["Si", 0.3333, 0.6667, 0.3953], ["Si", 0.3333, 0.1667, 0.3953], ["Si", 0.5, 0.5, 0.3953], ["Si", 0.6667, 0.8333, 0.3953], ["Si", 0.5, 1.0, 0.3953], ["Si", 0.6667, 0.3333, 0.3953], ["Si", 0.8333, 0.6667, 0.3953], ["Si", 0.8333, 0.1667, 0.3953], ["C", 0.1667, 0.6667, 0.3809], ["C", 0.3333, 0.0, 0.3809], ["C", 0.1667, 0.1667, 0.3809], ["C", 0.3333, 0.5, 0.3809], ["C", 0.5, 0.8333, 0.3809], ["C", 0.5, 0.3333, 0.3809], ["C", 0.6667, 0.6667, 0.3809], ["C", 0.8333, 0.0, 0.3809], ["C", 0.6667, 0.1667, 0.3809], ["C", 0.8333, 0.5, 0.3809], ["C", 0.0, 0.8333, 0.3809], ["C", 0.0, 0.3333, 0.3809], ["H", 0.1667, 0.6667, 0.3565], ["H", 0.3333, 0.0, 0.3565], ["H", 0.1667, 0.1667, 0.3565], ["H", 0.3333, 0.5, 0.3565], ["H", 0.5, 0.8333, 0.3565], ["H", 0.5, 0.3333, 0.3565], ["H", 0.6667, 0.6667, 0.3565], ["H", 0.8333, 0.0, 0.3565], ["H", 0.6667, 0.1667, 0.3565], ["H", 0.8333, 0.5, 0.3565], ["H", 0.0, 0.8333, 0.3565], ["H", 0.0, 0.3333, 0.3565], ["Si", 0.0052, 0.5089, 0.9991], ["Si", 0.1698, 0.8379, 0.9991], ["Si", 0.0019, 0.0037, 0.0007], ["Si", 0.1685, 0.3364, 0.0004], ["Si", 0.3384, 0.6694, 0.0], ["Si", 0.3322, 0.1666, 0.0], ["Si", 0.4991, 0.5002, 0.9994], ["Si", 0.6725, 0.8353, 0.9972], ["Si", 0.5037, 0.0005, 0.9998], ["Si", 0.6688, 0.3359, 0.0079], ["Si", 0.8352, 0.6745, 0.9974], ["Si", 0.8404, 0.1733, 0.9998], ["C", 0.1703, 0.6722, 0.014], ["C", 0.336, 0.0022, 0.014], ["C", 0.1689, 0.1698, 0.0149], ["C", 0.3349, 0.5006, 0.0147], ["C", 0.5059, 0.8359, 0.0138], ["C", 0.5, 0.3332, 0.0143], ["C", 0.6671, 0.6665, 0.0132], ["C", 0.8353, 0.0042, 0.0142], ["C", 0.6711, 0.1697, 0.0143], ["C", 0.8353, 0.5056, 0.0131], ["C", 0.0024, 0.836, 0.0138], ["C", 0.0034, 0.3408, 0.0141], ["Si", 0.1676, 0.6678, 0.0571], ["Si", 0.333, 0.9995, 0.0572], ["Si", 0.1667, 0.1669, 0.0576], ["Si", 0.3337, 0.5004, 0.0574], ["Si", 0.5013, 0.8334, 0.0568], ["Si", 0.4993, 0.3333, 0.0582], ["Si", 0.6667, 0.6673, 0.0566], ["Si", 0.8334, 0.0003, 0.0571], ["Si", 0.6675, 0.1663, 0.0581], ["Si", 0.8344, 0.502, 0.0577], ["Si", 0.0003, 0.8339, 0.057], ["Si", 0.0012, 0.3349, 0.0572], ["C", 0.1667, 0.5, 0.0717], ["C", 0.3333, 0.8333, 0.0717], ["C", 0.1667, 1.0, 0.0717], ["C", 0.3333, 0.3333, 0.0717], ["C", 0.5, 0.6667, 0.0717], ["C", 0.5, 0.1667, 0.0717], ["C", 0.6667, 0.5, 0.0717], ["C", 0.8333, 0.8333, 0.0717], ["C", 0.6667, 1.0, 0.0717], ["C", 0.8333, 0.3333, 0.0717], ["C", 0.0, 0.6667, 0.0717], ["C", 0.0, 0.1667, 0.0717], ["Si", 0.1667, 0.5, 0.1149], ["Si", 0.3333, 0.8333, 0.1149], ["Si", 0.1667, 1.0, 0.1149], ["Si", 0.3333, 0.3333, 0.1149], ["Si", 0.5, 0.6667, 0.1149], ["Si", 0.5, 0.1667, 0.1149], ["Si", 0.6667, 0.5, 0.1149], ["Si", 0.8333, 0.8333, 0.1149], ["Si", 0.6667, 1.0, 0.1149], ["Si", 0.8333, 0.3333, 0.1149], ["Si", 0.0, 0.6667, 0.1149], ["Si", 0.0, 0.1667, 0.1149], ["C", 0.1667, 0.6667, 0.1292], ["C", 0.3333, 0.0, 0.1292], ["C", 0.1667, 0.1667, 0.1292], ["C", 0.3333, 0.5, 0.1292], ["C", 0.5, 0.8333, 0.1292], ["C", 0.5, 0.3333, 0.1292], ["C", 0.6667, 0.6667, 0.1292], ["C", 0.8333, 0.0, 0.1292], ["C", 0.6667, 0.1667, 0.1292], ["C", 0.8333, 0.5, 0.1292], ["C", 0.0, 0.8333, 0.1292], ["C", 0.0, 0.3333, 0.1292], ["Si", 0.1667, 0.6667, 0.1723], ["Si", 0.3333, 0.0, 0.1723], ["Si", 0.1667, 0.1667, 0.1723], ["Si", 0.3333, 0.5, 0.1723], ["Si", 0.5, 0.8333, 0.1723], ["Si", 0.5, 0.3333, 0.1723], ["Si", 0.6667, 0.6667, 0.1723], ["Si", 0.8333, 0.0, 0.1723], ["Si", 0.6667, 0.1667, 0.1723], ["Si", 0.8333, 0.5, 0.1723], ["Si", 0.0, 0.8333, 0.1723], ["Si", 0.0, 0.3333, 0.1723], ["C", 1.0, 0.5, 0.1865], ["C", 0.1667, 0.8333, 0.1865], ["C", 0.0, 0.0, 0.1865], ["C", 0.1667, 0.3333, 0.1865], ["C", 0.3333, 0.6667, 0.1865], ["C", 0.3333, 0.1667, 0.1865], ["C", 0.5, 0.5, 0.1865], ["C", 0.6667, 0.8333, 0.1865], ["C", 0.5, 1.0, 0.1865], ["C", 0.6667, 0.3333, 0.1865], ["C", 0.8333, 0.6667, 0.1865], ["C", 0.8333, 0.1667, 0.1865], ["Si", 1.0, 0.5, 0.2297], ["Si", 0.1667, 0.8333, 0.2297], ["Si", 0.0, 0.0, 0.2297], ["Si", 0.1667, 0.3333, 0.2297], ["Si", 0.3333, 0.6667, 0.2297], ["Si", 0.3333, 0.1667, 0.2297], ["Si", 0.5, 0.5, 0.2297], ["Si", 0.6667, 0.8333, 0.2297], ["Si", 0.5, 1.0, 0.2297], ["Si", 0.6667, 0.3333, 0.2297], ["Si", 0.8333, 0.6667, 0.2297], ["Si", 0.8333, 0.1667, 0.2297], ["C", 0.1667, 0.6667, 0.2441], ["C", 0.3333, 0.0, 0.2441], ["C", 0.1667, 0.1667, 0.2441], ["C", 0.3333, 0.5, 0.2441], ["C", 0.5, 0.8333, 0.2441], ["C", 0.5, 0.3333, 0.2441], ["C", 0.6667, 0.6667, 0.2441], ["C", 0.8333, 0.0, 0.2441], ["C", 0.6667, 0.1667, 0.2441], ["C", 0.8333, 0.5, 0.2441], ["C", 0.0, 0.8333, 0.2441], ["C", 0.0, 0.3333, 0.2441], ["H", 0.1667, 0.6667, 0.2685], ["H", 0.3333, 0.0, 0.2685], ["H", 0.1667, 0.1667, 0.2685], ["H", 0.3333, 0.5, 0.2685], ["H", 0.5, 0.8333, 0.2685], ["H", 0.5, 0.3333, 0.2685], ["H", 0.6667, 0.6667, 0.2685], ["H", 0.8333, 0.0, 0.2685], ["H", 0.6667, 0.1667, 0.2685], ["H", 0.8333, 0.5, 0.2685], ["H", 0.0, 0.8333, 0.2685], ["H", 0.0, 0.3333, 0.2685], ["O", 0.6701, 0.5208, 0.7119], ["O", 0.8133, 0.8209, 0.709], ["Be", 0.6565, 0.3638, 0.698], ["O", 0.4499, 0.3634, 0.8492], ["Be", 0.802, 0.7964, 0.9426], ["Be", 0.1179, 0.6003, 0.8235], ["Ti", 0.3758, 0.3527, 0.93], ["O", 0.8574, 0.1881, 0.9629], ["O", 0.7367, 0.912, 0.8167], ["O", 0.8548, 0.1945, 0.6626], ["Be", 0.8518, 0.9086, 0.6787], ["Be", 0.1359, 0.2409, 0.7806], ["O", 0.8056, 0.37, 0.7104], ["Be", 0.3364, 0.9396, 0.8924], ["Be", 0.4834, 0.1707, 0.7454], ["O", 0.6725, 0.6219, 0.8682], ["Be", 0.8759, 0.5397, 0.8018], ["Be", 0.1356, 0.178, 0.8738], ["O", 0.5642, 0.1177, 0.7663], ["Be", 0.728, 0.2959, 0.8397], ["O", 0.4147, 0.1531, 0.8138], ["Be", 0.8352, 0.3944, 0.7462], ["Be", 0.6877, 0.8157, 0.7342], ["O", 0.9601, 0.05, 0.8635], ["Be", 0.7838, 0.1625, 0.9309], ["Be", 0.2473, 0.5203, 0.7785], ["O", 0.3066, 0.3015, 0.7105], ["O", 0.6433, 0.129, 0.8281], ["O", 0.8481, 0.6939, 0.9607], ["Be", 0.9162, 0.3108, 0.7973], ["Be", 0.2232, 0.1451, 0.7367], ["O", 0.1674, 0.3449, 0.8604], ["Ti", 0.5504, 0.7544, 0.7876], ["O", 0.0031, 0.0016, 0.6624], ["O", 0.9835, 0.2758, 0.7089], ["Ti", 0.9211, 0.0183, 0.8229], ["O", 0.2799, 0.3096, 0.8034], ["Be", 0.3473, 0.2104, 0.7911], ["Be", 0.2847, 0.012, 0.9463], ["O", 0.3846, 0.0416, 0.9194], ["Ti", 0.1334, 0.8226, 0.7129], ["O", 0.166, 0.3415, 0.6604], ["Be", 0.5571, 0.0965, 0.6927], ["O", 0.0015, 0.4779, 0.6638], ["Be", 0.8163, 0.2133, 0.7003], ["O", 0.276, 0.5082, 0.7059], ["O", 0.8518, 0.3853, 0.8166], ["O", 0.9737, 0.6481, 0.7073], ["O", 0.5516, 0.7219, 0.71], ["O", 0.8037, 0.6582, 0.6607], ["O", 0.1787, 0.5996, 0.9156], ["O", 0.6976, 0.8336, 0.9612], ["O", 0.3256, 0.1611, 0.9626], ["O", 0.1273, 0.6086, 0.8591], ["O", 0.4681, 0.8294, 0.8125], ["Be", 0.8268, 0.9595, 0.8903], ["Be", 0.0149, 0.3132, 0.7416], ["Be", 0.5286, 0.0851, 0.9342], ["O", 0.3469, 0.695, 0.6625], ["Be", 0.3645, 0.194, 0.8443], ["O", 0.5248, 0.3633, 0.9077], ["Be", 0.6366, 0.3004, 0.9003], ["O", 0.4198, 0.647, 0.867], ["Be", 0.1225, 0.9298, 0.8704], ["O", 0.1549, 0.864, 0.6649], ["O", 0.9992, 0.9148, 0.805], ["O", 0.3604, 0.1884, 0.7575], ["O", 0.2202, 0.0929, 0.8615], ["O", 0.6709, 0.087, 0.7129], ["O", 0.8433, 0.8325, 0.9081], ["Be", 0.3587, 0.1932, 0.6961], ["O", 0.6596, 0.3444, 0.6629], ["O", 0.0044, 0.2192, 0.8068], ["Be", 0.675, 0.6168, 0.8304], ["O", 0.712, 0.7158, 0.7601], ["O", 0.6437, 0.9064, 0.7562], ["O", 0.0273, 0.827, 0.7486], ["O", 0.0956, 0.1048, 0.7602], ["O", 0.6725, 0.2065, 0.9215], ["Be", 0.5344, 0.1213, 0.8019], ["Ti", 0.5703, 0.9409, 0.8455], ["Be", 0.1589, 0.0175, 0.6738], ["O", 0.4801, 0.4656, 0.9631], ["Be", 0.3076, 0.407, 0.6818], ["O", 0.476, 0.5032, 0.6631], ["O", 0.5066, 0.2035, 0.7091], ["O", 0.5193, 0.0119, 0.9639], ["Be", 0.1467, 0.3511, 0.8252], ["O", 0.0022, 0.5365, 0.9626], ["O", 0.9015, 0.3138, 0.7624], ["Be", 0.6334, 0.0404, 0.7471], ["O", 0.0043, 0.0129, 0.9632], ["O", 0.4376, 0.9433, 0.8683], ["Ti", 0.0623, 0.6721, 0.9309], ["Ti", 0.6565, 0.6459, 0.6861], ["Ti", 0.3742, 0.7011, 0.7031], ["O", 0.2044, 0.034, 0.7092], ["Be", 0.0393, 0.9471, 0.7709], ["O", 0.1703, 0.8412, 0.8936], ["Be", 0.0184, 0.3226, 0.6751], ["Be", 0.846, 0.7188, 0.8847], ["Ti", 0.0266, 0.1605, 0.9385], ["O", 0.6791, 0.3508, 0.8675], ["O", 0.1712, 0.1989, 0.9116], ["O", 0.285, 0.7994, 0.7204], ["Ti", 0.8277, 0.6636, 0.7421], ["O", 0.3893, 0.6376, 0.7655], ["O", 0.3409, 0.6626, 0.964], ["O", 0.7043, 0.8426, 0.6607], ["O", 0.8258, 0.5147, 0.7634], ["Be", 0.5828, 0.4328, 0.8712], ["O", 0.9831, 0.7883, 0.8579], ["O", 0.1699, 0.374, 0.7571], ["Ti", 0.2402, 0.5353, 0.8775], ["O", 0.0423, 0.6692, 0.8075], ["O", 0.308, 0.16, 0.6614], ["O", 0.1718, 0.4976, 0.8095], ["Be", 0.9232, 0.5036, 0.6911], ["O", 0.332, 0.4865, 0.9154], ["O", 0.6663, 0.8808, 0.875], ["O", 0.9283, 0.6219, 0.9022], ["O", 0.5347, 0.5929, 0.8134], ["O", 0.1771, 0.853, 0.9608], ["O", 0.8683, 0.103, 0.9128], ["Be", 0.4201, 0.4353, 0.8223], ["Be", 0.2705, 0.4007, 0.7295], ["Be", 0.2824, 0.5733, 0.9364], ["O", 0.4994, 0.0129, 0.6636], ["Be", 0.5865, 0.7117, 0.8729], ["O", 0.16, 0.3249, 0.9629], ["Be", 0.9627, 0.7527, 0.8211], ["Be", 0.0559, 0.6972, 0.8736], ["O", 0.8019, 0.6223, 0.8159]]}, "structure_after_r2scan": {"lattice_angstrom": [[9.228, 5.328, 0.0], [-9.228, 5.328, 0.0], [0.0, 0.0, 43.845]], "sites_fractional": [["Si", 0.9989, 0.4953, 0.6262], ["Si", 0.1623, 0.834, 0.627], ["Si", 0.9971, 0.9995, 0.6241], ["Si", 0.1652, 0.3323, 0.6229], ["Si", 0.3351, 0.6707, 0.6253], ["Si", 0.3305, 0.1643, 0.6244], ["Si", 0.4931, 0.4975, 0.6246], ["Si", 0.6701, 0.8342, 0.6245], ["Si", 0.4992, 0.0014, 0.6268], ["Si", 0.6642, 0.3339, 0.6265], ["Si", 0.8274, 0.6631, 0.6238], ["Si", 0.8319, 0.1687, 0.6253], ["C", 0.1646, 0.6673, 0.6129], ["C", 0.3307, 0.9975, 0.6113], ["C", 0.1648, 0.165, 0.61], ["C", 0.3308, 0.5015, 0.6104], ["C", 0.5022, 0.8357, 0.6115], ["C", 0.4969, 0.3325, 0.6113], ["C", 0.661, 0.6633, 0.61], ["C", 0.8332, 0.0026, 0.6105], ["C", 0.665, 0.1677, 0.6115], ["C", 0.8336, 0.4986, 0.6114], ["C", 0.9965, 0.8317, 0.6109], ["C", 0.999, 0.3326, 0.61], ["Si", 0.166, 0.667, 0.5685], ["Si", 0.3328, 0.9991, 0.5681], ["Si", 0.166, 0.1659, 0.5673], ["Si", 0.3332, 0.5007, 0.5674], ["Si", 0.5006, 0.834, 0.5681], ["Si", 0.4995, 0.333, 0.5679], ["Si", 0.665, 0.6656, 0.5673], ["Si", 0.8333, 0.0007, 0.5676], ["Si", 0.6663, 0.1668, 0.5683], ["Si", 0.8336, 0.4993, 0.5681], ["Si", 0.9997, 0.8329, 0.5677], ["Si", 0.9994, 0.3331, 0.5674], ["C", 0.1667, 0.5, 0.5534], ["C", 0.3333, 0.8333, 0.5534], ["C", 0.1667, 1.0, 0.5534], ["C", 0.3333, 0.3333, 0.5534], ["C", 0.5, 0.6667, 0.5534], ["C", 0.5, 0.1667, 0.5534], ["C", 0.6667, 0.5, 0.5534], ["C", 0.8333, 0.8333, 0.5534], ["C", 0.6667, 1.0, 0.5534], ["C", 0.8333, 0.3333, 0.5534], ["C", 0.0, 0.6667, 0.5534], ["C", 0.0, 0.1667, 0.5534], ["Si", 0.1667, 0.5, 0.5102], ["Si", 0.3333, 0.8333, 0.5102], ["Si", 0.1667, 1.0, 0.5102], ["Si", 0.3333, 0.3333, 0.5102], ["Si", 0.5, 0.6667, 0.5102], ["Si", 0.5, 0.1667, 0.5102], ["Si", 0.6667, 0.5, 0.5102], ["Si", 0.8333, 0.8333, 0.5102], ["Si", 0.6667, 1.0, 0.5102], ["Si", 0.8333, 0.3333, 0.5102], ["Si", 0.0, 0.6667, 0.5102], ["Si", 0.0, 0.1667, 0.5102], ["C", 0.1667, 0.6667, 0.4958], ["C", 0.3333, 0.0, 0.4958], ["C", 0.1667, 0.1667, 0.4958], ["C", 0.3333, 0.5, 0.4958], ["C", 0.5, 0.8333, 0.4958], ["C", 0.5, 0.3333, 0.4958], ["C", 0.6667, 0.6667, 0.4958], ["C", 0.8333, 0.0, 0.4958], ["C", 0.6667, 0.1667, 0.4958], ["C", 0.8333, 0.5, 0.4958], ["C", 0.0, 0.8333, 0.4958], ["C", 0.0, 0.3333, 0.4958], ["Si", 0.1667, 0.6667, 0.4527], ["Si", 0.3333, 0.0, 0.4527], ["Si", 0.1667, 0.1667, 0.4527], ["Si", 0.3333, 0.5, 0.4527], ["Si", 0.5, 0.8333, 0.4527], ["Si", 0.5, 0.3333, 0.4527], ["Si", 0.6667, 0.6667, 0.4527], ["Si", 0.8333, 0.0, 0.4527], ["Si", 0.6667, 0.1667, 0.4527], ["Si", 0.8333, 0.5, 0.4527], ["Si", 0.0, 0.8333, 0.4527], ["Si", 0.0, 0.3333, 0.4527], ["C", 1.0, 0.5, 0.4385], ["C", 0.1667, 0.8333, 0.4385], ["C", 0.0, 0.0, 0.4385], ["C", 0.1667, 0.3333, 0.4385], ["C", 0.3333, 0.6667, 0.4385], ["C", 0.3333, 0.1667, 0.4385], ["C", 0.5, 0.5, 0.4385], ["C", 0.6667, 0.8333, 0.4385], ["C", 0.5, 1.0, 0.4385], ["C", 0.6667, 0.3333, 0.4385], ["C", 0.8333, 0.6667, 0.4385], ["C", 0.8333, 0.1667, 0.4385], ["Si", 1.0, 0.5, 0.3953], ["Si", 0.1667, 0.8333, 0.3953], ["Si", 0.0, 0.0, 0.3953], ["Si", 0.1667, 0.3333, 0.3953], ["Si", 0.3333, 0.6667, 0.3953], ["Si", 0.3333, 0.1667, 0.3953], ["Si", 0.5, 0.5, 0.3953], ["Si", 0.6667, 0.8333, 0.3953], ["Si", 0.5, 1.0, 0.3953], ["Si", 0.6667, 0.3333, 0.3953], ["Si", 0.8333, 0.6667, 0.3953], ["Si", 0.8333, 0.1667, 0.3953], ["C", 0.1667, 0.6667, 0.3809], ["C", 0.3333, 0.0, 0.3809], ["C", 0.1667, 0.1667, 0.3809], ["C", 0.3333, 0.5, 0.3809], ["C", 0.5, 0.8333, 0.3809], ["C", 0.5, 0.3333, 0.3809], ["C", 0.6667, 0.6667, 0.3809], ["C", 0.8333, 0.0, 0.3809], ["C", 0.6667, 0.1667, 0.3809], ["C", 0.8333, 0.5, 0.3809], ["C", 0.0, 0.8333, 0.3809], ["C", 0.0, 0.3333, 0.3809], ["H", 0.1667, 0.6667, 0.3565], ["H", 0.3333, 0.0, 0.3565], ["H", 0.1667, 0.1667, 0.3565], ["H", 0.3333, 0.5, 0.3565], ["H", 0.5, 0.8333, 0.3565], ["H", 0.5, 0.3333, 0.3565], ["H", 0.6667, 0.6667, 0.3565], ["H", 0.8333, 0.0, 0.3565], ["H", 0.6667, 0.1667, 0.3565], ["H", 0.8333, 0.5, 0.3565], ["H", 0.0, 0.8333, 0.3565], ["H", 0.0, 0.3333, 0.3565], ["Si", 0.0039, 0.5046, 0.9992], ["Si", 0.1682, 0.8337, 0.9991], ["Si", 0.0009, 1.0, 0.0008], ["Si", 0.1672, 0.3326, 0.0002], ["Si", 0.3372, 0.6658, 0.9996], ["Si", 0.3316, 0.1633, 0.0], ["Si", 0.4982, 0.4967, 0.9993], ["Si", 0.6714, 0.8315, 0.9971], ["Si", 0.5023, 0.9971, 0.9999], ["Si", 0.6682, 0.3331, 0.0076], ["Si", 0.8336, 0.67, 0.9976], ["Si", 0.8392, 0.1694, 0.9995], ["C", 0.1697, 0.6688, 0.0139], ["C", 0.3349, 0.9991, 0.0139], ["C", 0.1682, 0.1667, 0.0148], ["C", 0.3339, 0.4977, 0.0144], ["C", 0.5045, 0.8326, 0.0135], ["C", 0.4993, 0.3303, 0.0143], ["C", 0.6658, 0.6633, 0.0133], ["C", 0.8343, 0.0008, 0.014], ["C", 0.6701, 0.1667, 0.0141], ["C", 0.8348, 0.5024, 0.0133], ["C", 0.0013, 0.8328, 0.0138], ["C", 0.0024, 0.337, 0.0139], ["Si", 0.1676, 0.6673, 0.0569], ["Si", 0.3326, 0.9989, 0.0571], ["Si", 0.1666, 0.1663, 0.0575], ["Si", 0.3335, 0.4999, 0.0572], ["Si", 0.5009, 0.8326, 0.0566], ["Si", 0.4992, 0.3327, 0.0581], ["Si", 0.6662, 0.6665, 0.0565], ["Si", 0.8332, 0.9998, 0.0569], ["Si", 0.6674, 0.166, 0.0581], ["Si", 0.834, 0.5012, 0.0577], ["Si", 1.0, 0.8333, 0.0569], ["Si", 0.0011, 0.3343, 0.0571], ["C", 0.1667, 0.5, 0.0717], ["C", 0.3333, 0.8333, 0.0717], ["C", 0.1667, 1.0, 0.0717], ["C", 0.3333, 0.3333, 0.0717], ["C", 0.5, 0.6667, 0.0717], ["C", 0.5, 0.1667, 0.0717], ["C", 0.6667, 0.5, 0.0717], ["C", 0.8333, 0.8333, 0.0717], ["C", 0.6667, 1.0, 0.0717], ["C", 0.8333, 0.3333, 0.0717], ["C", 0.0, 0.6667, 0.0717], ["C", 0.0, 0.1667, 0.0717], ["Si", 0.1667, 0.5, 0.1149], ["Si", 0.3333, 0.8333, 0.1149], ["Si", 0.1667, 1.0, 0.1149], ["Si", 0.3333, 0.3333, 0.1149], ["Si", 0.5, 0.6667, 0.1149], ["Si", 0.5, 0.1667, 0.1149], ["Si", 0.6667, 0.5, 0.1149], ["Si", 0.8333, 0.8333, 0.1149], ["Si", 0.6667, 1.0, 0.1149], ["Si", 0.8333, 0.3333, 0.1149], ["Si", 0.0, 0.6667, 0.1149], ["Si", 0.0, 0.1667, 0.1149], ["C", 0.1667, 0.6667, 0.1292], ["C", 0.3333, 0.0, 0.1292], ["C", 0.1667, 0.1667, 0.1292], ["C", 0.3333, 0.5, 0.1292], ["C", 0.5, 0.8333, 0.1292], ["C", 0.5, 0.3333, 0.1292], ["C", 0.6667, 0.6667, 0.1292], ["C", 0.8333, 0.0, 0.1292], ["C", 0.6667, 0.1667, 0.1292], ["C", 0.8333, 0.5, 0.1292], ["C", 0.0, 0.8333, 0.1292], ["C", 0.0, 0.3333, 0.1292], ["Si", 0.1667, 0.6667, 0.1723], ["Si", 0.3333, 0.0, 0.1723], ["Si", 0.1667, 0.1667, 0.1723], ["Si", 0.3333, 0.5, 0.1723], ["Si", 0.5, 0.8333, 0.1723], ["Si", 0.5, 0.3333, 0.1723], ["Si", 0.6667, 0.6667, 0.1723], ["Si", 0.8333, 0.0, 0.1723], ["Si", 0.6667, 0.1667, 0.1723], ["Si", 0.8333, 0.5, 0.1723], ["Si", 0.0, 0.8333, 0.1723], ["Si", 0.0, 0.3333, 0.1723], ["C", 1.0, 0.5, 0.1865], ["C", 0.1667, 0.8333, 0.1865], ["C", 0.0, 0.0, 0.1865], ["C", 0.1667, 0.3333, 0.1865], ["C", 0.3333, 0.6667, 0.1865], ["C", 0.3333, 0.1667, 0.1865], ["C", 0.5, 0.5, 0.1865], ["C", 0.6667, 0.8333, 0.1865], ["C", 0.5, 1.0, 0.1865], ["C", 0.6667, 0.3333, 0.1865], ["C", 0.8333, 0.6667, 0.1865], ["C", 0.8333, 0.1667, 0.1865], ["Si", 1.0, 0.5, 0.2297], ["Si", 0.1667, 0.8333, 0.2297], ["Si", 0.0, 0.0, 0.2297], ["Si", 0.1667, 0.3333, 0.2297], ["Si", 0.3333, 0.6667, 0.2297], ["Si", 0.3333, 0.1667, 0.2297], ["Si", 0.5, 0.5, 0.2297], ["Si", 0.6667, 0.8333, 0.2297], ["Si", 0.5, 1.0, 0.2297], ["Si", 0.6667, 0.3333, 0.2297], ["Si", 0.8333, 0.6667, 0.2297], ["Si", 0.8333, 0.1667, 0.2297], ["C", 0.1667, 0.6667, 0.2441], ["C", 0.3333, 0.0, 0.2441], ["C", 0.1667, 0.1667, 0.2441], ["C", 0.3333, 0.5, 0.2441], ["C", 0.5, 0.8333, 0.2441], ["C", 0.5, 0.3333, 0.2441], ["C", 0.6667, 0.6667, 0.2441], ["C", 0.8333, 0.0, 0.2441], ["C", 0.6667, 0.1667, 0.2441], ["C", 0.8333, 0.5, 0.2441], ["C", 0.0, 0.8333, 0.2441], ["C", 0.0, 0.3333, 0.2441], ["H", 0.1667, 0.6667, 0.2685], ["H", 0.3333, 0.0, 0.2685], ["H", 0.1667, 0.1667, 0.2685], ["H", 0.3333, 0.5, 0.2685], ["H", 0.5, 0.8333, 0.2685], ["H", 0.5, 0.3333, 0.2685], ["H", 0.6667, 0.6667, 0.2685], ["H", 0.8333, 0.0, 0.2685], ["H", 0.6667, 0.1667, 0.2685], ["H", 0.8333, 0.5, 0.2685], ["H", 0.0, 0.8333, 0.2685], ["H", 0.0, 0.3333, 0.2685], ["O", 0.6695, 0.5076, 0.712], ["O", 0.8111, 0.8094, 0.7092], ["Be", 0.6544, 0.3507, 0.6979], ["O", 0.4444, 0.3468, 0.849], ["Be", 0.7952, 0.7823, 0.9427], ["Be", 0.1152, 0.5847, 0.8237], ["Ti", 0.3738, 0.3411, 0.9308], ["O", 0.8556, 0.1812, 0.9626], ["O", 0.7354, 0.8929, 0.8172], ["O", 0.8532, 0.1859, 0.6625], ["Be", 0.8487, 0.8977, 0.6788], ["Be", 0.1355, 0.225, 0.7812], ["O", 0.8025, 0.3544, 0.7103], ["Be", 0.3323, 0.9247, 0.8929], ["Be", 0.4801, 0.1515, 0.7451], ["O", 0.6688, 0.6045, 0.868], ["Be", 0.8723, 0.5201, 0.8015], ["Be", 0.1317, 0.1617, 0.8742], ["O", 0.5616, 0.0997, 0.7663], ["Be", 0.7228, 0.2779, 0.8398], ["O", 0.4133, 0.1353, 0.8139], ["Be", 0.8292, 0.373, 0.7461], ["Be", 0.6858, 0.7989, 0.7346], ["O", 0.9564, 0.0318, 0.864], ["Be", 0.7804, 0.1489, 0.9308], ["Be", 0.2437, 0.5009, 0.7792], ["O", 0.3078, 0.292, 0.7107], ["O", 0.6407, 0.1102, 0.8284], ["O", 0.8437, 0.684, 0.9608], ["Be", 0.9027, 0.2837, 0.7971], ["Be", 0.2166, 0.1233, 0.7375], ["O", 0.1596, 0.3275, 0.861], ["Ti", 0.5469, 0.7366, 0.7877], ["O", 0.0005, 0.9928, 0.6626], ["O", 0.9814, 0.2609, 0.7089], ["Ti", 0.9191, 0.9999, 0.8233], ["O", 0.2816, 0.2908, 0.8021], ["Be", 0.3463, 0.1912, 0.7907], ["Be", 0.2822, 0.0048, 0.9463], ["O", 0.3804, 0.0312, 0.9191], ["Ti", 0.1301, 0.809, 0.7121], ["O", 0.165, 0.3336, 0.6605], ["Be", 0.5536, 0.0812, 0.693], ["O", 0.9995, 0.4691, 0.6637], ["Be", 0.814, 0.1969, 0.6997], ["O", 0.2721, 0.496, 0.7063], ["O", 0.846, 0.3651, 0.8164], ["O", 0.9694, 0.6341, 0.707], ["O", 0.5491, 0.7067, 0.7105], ["O", 0.803, 0.6529, 0.6606], ["O", 0.1767, 0.5892, 0.9154], ["O", 0.6963, 0.8273, 0.961], ["O", 0.3255, 0.1565, 0.9623], ["O", 0.1241, 0.5938, 0.8593], ["O", 0.4662, 0.8143, 0.8125], ["Be", 0.8232, 0.9435, 0.8906], ["Be", 0.0097, 0.2921, 0.7419], ["Be", 0.5244, 0.074, 0.9339], ["O", 0.3473, 0.6855, 0.6625], ["Be", 0.3606, 0.1774, 0.844], ["O", 0.5201, 0.3484, 0.9079], ["Be", 0.6309, 0.2842, 0.9], ["O", 0.4169, 0.6292, 0.8663], ["Be", 0.1175, 0.9134, 0.8701], ["O", 0.152, 0.8541, 0.6647], ["O", 0.9944, 0.8941, 0.8051], ["O", 0.3547, 0.1641, 0.7572], ["O", 0.2154, 0.0763, 0.8611], ["O", 0.6682, 0.0705, 0.7128], ["O", 0.8382, 0.8156, 0.9081], ["Be", 0.3574, 0.1832, 0.6962], ["O", 0.6599, 0.3409, 0.6629], ["O", 1.0, 0.2025, 0.8073], ["Be", 0.6711, 0.5983, 0.8302], ["O", 0.7087, 0.698, 0.76], ["O", 0.6427, 0.8904, 0.7566], ["O", 0.0242, 0.8111, 0.7485], ["O", 0.0903, 0.0869, 0.7608], ["O", 0.6686, 0.1901, 0.9204], ["Be", 0.5309, 0.1008, 0.802], ["Ti", 0.5658, 0.9223, 0.8459], ["Be", 0.1555, 0.0071, 0.6738], ["O", 0.4795, 0.4597, 0.9629], ["Be", 0.306, 0.3971, 0.6819], ["O", 0.4747, 0.4954, 0.6632], ["O", 0.5046, 0.1893, 0.7091], ["O", 0.5155, 0.0059, 0.964], ["Be", 0.1287, 0.3352, 0.8268], ["O", 0.0007, 0.5281, 0.9626], ["O", 0.8917, 0.2877, 0.7622], ["Be", 0.6332, 0.0248, 0.7472], ["O", 0.0049, 0.0068, 0.9632], ["O", 0.4329, 0.9238, 0.8691], ["Ti", 0.0612, 0.6624, 0.931], ["Ti", 0.6556, 0.634, 0.6862], ["Ti", 0.3732, 0.6887, 0.7029], ["O", 0.1986, 0.0199, 0.7092], ["Be", 0.035, 0.9287, 0.7712], ["O", 0.1661, 0.8272, 0.8938], ["Be", 0.0169, 0.3115, 0.6751], ["Be", 0.8419, 0.7015, 0.885], ["Ti", 0.0247, 0.152, 0.9387], ["O", 0.6726, 0.3333, 0.8672], ["O", 0.1684, 0.1845, 0.9117], ["O", 0.283, 0.787, 0.7195], ["Ti", 0.8264, 0.6467, 0.7423], ["O", 0.3849, 0.619, 0.766], ["O", 0.3391, 0.6563, 0.9636], ["O", 0.7016, 0.8345, 0.6611], ["O", 0.8245, 0.496, 0.7632], ["Be", 0.5768, 0.416, 0.871], ["O", 0.9789, 0.7703, 0.8578], ["O", 0.165, 0.357, 0.7574], ["Ti", 0.2382, 0.5211, 0.8778], ["O", 0.0385, 0.6504, 0.8073], ["O", 0.3053, 0.1503, 0.6616], ["O", 0.1697, 0.4816, 0.8103], ["Be", 0.9185, 0.489, 0.6909], ["O", 0.3269, 0.4734, 0.9155], ["O", 0.6625, 0.863, 0.875], ["O", 0.9252, 0.6072, 0.9024], ["O", 0.5316, 0.5758, 0.8132], ["O", 0.1755, 0.8466, 0.9606], ["O", 0.8649, 0.0889, 0.9128], ["Be", 0.4153, 0.4167, 0.8216], ["Be", 0.2689, 0.3885, 0.7299], ["Be", 0.2807, 0.5636, 0.9364], ["O", 0.4979, 0.0053, 0.6633], ["Be", 0.5831, 0.6938, 0.8729], ["O", 0.1583, 0.3176, 0.9627], ["Be", 0.9578, 0.7323, 0.821], ["Be", 0.0525, 0.6813, 0.874], ["O", 0.7967, 0.6019, 0.8155]]}, "definitions": "The barrier for holes is the channel's valence edge less the insulator's, and that for electrons is the insulator's conduction edge less the channel's. By our own rule, the glass's valence edge passes over one filled level for every 20 anions, which in oxides usually puts it 0.2 to 0.7 eV under the highest, and with nitrogen can put it further. Its conduction edge passes over up to as many empty levels that are spread over fewer than ten atoms.", "run_times": ["r²SCAN and HSE06 on the channel's crystal (8 atoms): 8 s on 16 vCPUs (Intel Xeon).", "melt, quench and vibrations of the glass with PET-MAD, 6 runs (132 atoms): 2,782 to 10,249 s each on 4 vCPUs (AMD EPYC).", "r²SCAN relaxation of the glass in the DFT code, 6 runs (132 atoms): 163 to 365 s each on 16 vCPUs (AMD EPYC, Intel Xeon).", "levels of the glass in the DFT code, once with HSE06 and twice with dielectric-dependent PBE0, 6 runs (132 atoms): 193 to 381 s each on 16 vCPUs (AMD EPYC).", "melt and quench of the insulator on the channel with PET-MAD, 10 runs (301 atoms): 972 to 2,276 s each on 16 vCPUs (AMD EPYC).", "r²SCAN relaxation of the stack in the DFT code, 10 runs (397 atoms): 148 to 316 s each on 16 vCPUs (AMD EPYC, Intel Xeon)."]}